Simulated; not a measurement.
{"formula": "InAl2As3", "space_group": "Cc", "property": "refractive index and optical absorption", "method": {"name": "r²SCAN+rVV10 by independent particles, moved to HSE06's gap, without excitons, local fields, phonons or spin–orbit coupling", "program": "dft", "known_error": "In our tests on 54 crystals with direct gaps over 1.2 eV, it missed the refractive index measured below the gap by 3% on average, while Abbe numbers were about a quarter too high, and absorption near the edge was often only half the measured."}, "notes": ["The onsets share the error of HSE06's gap. In our tests on 150 semiconductors to which it gave 1 to 4 eV, HSE06 missed the measured gap by 0.3 eV on average, and was up to about 1 eV too narrow in ionic ones.", "The remaining notes are on the crystal's structure and ground state.", "The gap in r²SCAN+rVV10 is typically 20 to 30% too narrow, by our tests."], "caution": "Some of these results are doubtful; see the notes after them.", "values": {"refractive_index_at_long_wavelengths": 2.99, "electronic_permittivity": 8.94, "refractive_index_at_589_nm": 3.44, "refractive_index_at_589_nm_by_polarisation": {"at 20° from c": 3.41, "along b": 3.44, "at 40° from a": 3.46}, "birefringence_at_long_wavelengths": 0.025, "birefringence_at_589_nm": 0.044, "abbe_number": null, "onset_of_direct_absorption_at_1_per_μm_eV": 2.1, "onset_above_band_gap_eV": 0.06, "onset_of_direct_absorption_at_10_per_μm_eV": 2.98, "direct_absorption_at_589_nm_per_μm": 1.0, "efficiency_of_an_ideal_solar_cell_0.5_μm_thick_by_direct_absorption_percent": 19.5}, "structure": {"cell": {"a": 7.094, "b": 12.305, "c": 7.089, "beta": 109.35}, "sites": [["In", "4a", 0, 0.0863, 0], ["Al", "4a", 0.0007, 0.2534, 0.5007], ["Al", "4a", 0.0005, 0.4172, 1.0001], ["As", "4a", 0.1076, 0.4178, 0.3676], ["As", "4a", 0.1329, 0.2605, 0.8694], ["As", "4a", 0.1367, 0.0926, 0.3902]], "relaxed_in": "r²SCAN+rVV10", "starting_structure": "a calculated one from the Alexandria database"}, "ground_state": {"method": "r²SCAN+rVV10", "program": "dft", "energy_above_hull_meV_per_atom": 3, "magnetic_order": "none"}, "notes_on_the_results": {"notes": ["Every transition is moved up by 0.30 eV, which makes the least direct gap 2.04 eV, as in HSE06. That is also its band gap.", "The transition across r²SCAN+rVV10's least direct gap, at Γ, is allowed: its Kane energy 2|p|²/m is 16 eV, as a mean over polarisations. That is summed over the 3 transitions within about 0.03 eV of the lowest.", "The polarisations' onsets lie close together: their spread, from where one reaches 1 per μm to where all do, is 0.03 eV.", "Up to 9 eV, the mean ε₂, smoothed, has a peak of 25 at 4.8 eV.", "Light of 589 nm lies above the direct gap, so the index there is the real part of a complex one, which we haven't tested and which can change fast with the wavelength. The mean index rises by 0.3267 from 656 to 486 nm, for an Abbe number of 7.5, which doesn't count, since the crystal absorbs at or near those wavelengths.", "Sunlight (AM1.5G) offers 13.7 mA/cm² above the band gap of 2.04 eV, of which a film 500 nm thick on a mirror, with no reflection at its front, absorbs 12.2. With only the radiative loss of a perfect absorber with that gap, a film's efficiency would be 19.5%.", "Spin–orbit coupling, which is left out, narrows the band gap by 0.09 eV, and may move the onsets by as much."]}, "run_times": {"this_property": ["HSE06 single point with band energies (12 atoms, 36 k-points, bands at 2 k-points): 72 s on 16 vCPUs (AMD EPYC).", "r²SCAN+rVV10 single point with independent-particle optics, 2 runs (12 atoms, 4×4×4 k-mesh): 44 s (1 k-point for the optics, 22 empty bands) and 9.9 min (54 empty bands) on 4 vCPUs (AMD EPYC).", "Together these used 62 vCPU-minutes."]}}